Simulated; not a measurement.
{"material": "Pb(111) on LaScO₃(100) (orthorhombic perovskite structure)", "family": "metal films on oxides and halides", "design": {"metal": "Pb(111)", "substrate": "LaScO3(100)"}, "interface": "Pb(111) on LaScO₃(100) (orthorhombic perovskite structure)", "metal_structure": "fcc", "model": "A clean film on a clean face, at 0 K. It is strained to a common cell with at least six of its atoms to a layer, and never to a smaller one or a multiple of that, even where the two lattices match, so it usually meets the face at many different sites. The work of adhesion is the work to part them, or twice the metal's surface energy if that is less. The contact angle follows from it by the Young–Dupré equation.", "method": "r²SCAN+rVV10 with PAW at 450 eV, in the DFT code. The learned potential PET-MAD searched for the face's reconstruction and the film's placing, and DFT relaxed the lowest that it found, with the ceramic's lower half held and the film's outer layers rigid. There is no dipole correction. Each material's crystal and surface energy, and an insulator's band edges, were calculated once beforehand, and aren't among this design's timed runs.", "check_against_measurements": {"summary": "The work of adhesion was compared with published wetting, mostly read at second hand (Harding 1970, Ogino 1973, Li 1992, Gladkikh 2015, and others). Nearly all is of liquid drops, whose works were divided by 0.78, the median ratio of the liquids' measured tensions to the calculated surface energies. On 46 pairs, changes were 0.73 J/m² off, against 0.84 for predicting none, but changes of substrate alone were no better than predicting none, and Fe, Co and Ni on silica came out about 1 J/m² too low. So the least change is supported only for a change of metal. A single contact angle, fitted to all pairs, does better, at 0.60. Pairs that reacted in the laboratory were left out, though some are allowed here, such as Ti on MgO. The angle was not scored, and the height and the barrier are unchecked. Three pairs that were found later, on Y₂O₃ and BaTiO₃, were missed by 0.4 to 0.6 J/m², and leave those figures nearly as they are. Only 16 of the listed crystals were compared, so the rest are unchecked, as are films of Sb, Bi and compounds.", "properties": {"work of adhesion": {"bar": "missed, with an error in a change of 0.73 J/m² where at most 0.45 was allowed, and 73% of signs right where 80% were needed", "least_change_taken_as_resolved": "0.8 J/m²"}}, "failed": {"a work of adhesion's change between two substrates": "an error in a change of 0.68 J/m², against a bar of 0.45 and 0.60 for predicting no change"}}, "known_limit": "The work to part is the strained film's, while the metal's surface energy is the unstrained one. The contact angle, the cap on the work of adhesion and any interface energy therefore mix the two, and may be biased where the strain changes the film's area by over 5%, as it does in this cell. The size of that bias wasn't calculated.", "work_of_adhesion_J_per_m2": 0.67, "work_to_part_J_per_m2": 0.67, "work_to_part_before_sides_relax_J_per_m2": 0.89, "work_to_part_by_PET_MAD_J_per_m2": 0.42, "contact_angle_degrees": 64, "metal_surface_energy_J_per_m2": 0.47, "ceramic_surface_energy_mean_of_both_faces_J_per_m2": 1.45, "first_layer_above_highest_ceramic_atom_angstrom": 2.41, "first_layer_to_nearest_ceramic_atom": {"Pb–O": {"least_angstrom": 2.36, "mean_angstrom": 3.19}, "Pb–La": {"least_angstrom": 3.66, "mean_angstrom": 3.89}, "Pb–Sc": {"least_angstrom": 3.46, "mean_angstrom": 3.92}}, "in_the_top_angstrom_of_a_cell_of_the_bare_face": "4 O, 1 La and 2 Sc", "area_angstrom2": 137.2, "film_principal_strains": [-0.0125, -0.0664], "angle_as_laid_between_film_shortest_in_plane_bond_and_face_shortest_repeat_degrees": 31.4, "k_mesh": [5, 1, 1], "electron_barrier_with_HSE06_edges_eV": 2.29, "ceramic_HSE06_gap_on_its_mesh_eV": 5.86, "barrier_range_over_the_middle_atoms_eV": 0.34, "barrier_definition": "The bulk's HSE06 conduction edge, lined up on the electrostatic potential at the slab's middle atoms, less the slab's r²SCAN+rVV10 Fermi level. The range is the span of those atoms' line-ups. That span is between single sites of a thin, relaxed slab, and isn't the mean's error. In 173 test designs the innermost atoms alone moved the mean by at most about 0.25 eV.", "bulk_HSE06_and_r2SCAN_edges_seconds_on_16_CPUs": 309, "crystals": ["LaScO₃ is indexed in Pnma, with a = 5.776 Å, b = 8.071 Å, c = 5.665 Å, as DFT relaxed it. It started from the Crystallography Open Database's entry 1532823, which PET-MAD relaxed first."], "structure_relaxed_by_PET_MAD": {"cell_angstrom": [[0.0, 5.665, 0.0], [-24.214, 0.0, 0.0], [0.0, 0.0, 33.207]], "elements": ["O", "O", "O", "O", "O", "O", "La", "La", "La", "O", "O", "O", "Sc", "Sc", "Sc", "Sc", "Sc", "Sc", "O", "O", "O", "La", "La", "La", "O", "O", "O", "O", "O", "O", "O", "O", "O", "O", "O", "O", "La", "La", "La", "O", "O", "O", "Sc", "Sc", "Sc", "Sc", "Sc", "Sc", "O", "O", "O", "La", "La", "La", "O", "O", "O", "O", "O", "O", "O", "O", "O", "O", "O", "O", "La", "La", "La", "O", "O", "O", "Sc", "Sc", "Sc", "Sc", "Sc", "Sc", "O", "O", "O", "La", "La", "La", "O", "O", "O", "O", "O", "O", "O", "O", "O", "O", "O", "O", "La", "La", "La", "O", "O", "O", "Sc", "Sc", "Sc", "Sc", "Sc", "Sc", "O", "O", "O", "La", "La", "La", "O", "O", "O", "O", "O", "O", "Pb", "Pb", "Pb", "Pb", "Pb", "Pb", "Pb", "Pb", "Pb", "Pb", "Pb", "Pb", "Pb", "Pb", "Pb", "Pb", "Pb", "Pb", "Pb", "Pb", "Pb", "Pb", "Pb", "Pb", "Pb", "Pb", "Pb", "Pb", "Pb", "Pb", "Pb", "Pb", "Pb", "Pb", "Pb", "Pb", "Pb", "Pb", "Pb", "Pb", "Pb", "Pb", "Pb", "Pb", "Pb", "Pb", "Pb", "Pb", "Pb", "Pb", "Pb", "Pb", "Pb", "Pb", "Pb", "Pb"], "positions_angstrom": [[-4.155, 0.891, 5.501], [-12.227, 0.891, 5.501], [-20.298, 0.891, 5.501], [-7.952, 0.891, 5.5], [-16.024, 0.891, 5.5], [-24.095, 0.891, 5.5], [-2.018, 0.109, 6.211], [-10.09, 0.109, 6.211], [-18.161, 0.109, 6.211], [-6.054, 3.338, 6.114], [-14.126, 3.338, 6.114], [-22.197, 3.338, 6.114], [-24.113, 2.668, 6.434], [-7.97, 2.668, 6.434], [-16.042, 2.668, 6.434], [-4.138, 2.668, 6.433], [-12.209, 2.668, 6.433], [-20.281, 2.668, 6.433], [-2.018, 2.457, 6.499], [-10.09, 2.457, 6.499], [-18.161, 2.457, 6.499], [-6.055, 5.635, 6.536], [-14.126, 5.635, 6.536], [-22.197, 5.635, 6.536], [-3.653, 4.466, 7.526], [-11.725, 4.466, 7.526], [-19.796, 4.466, 7.526], [-0.382, 4.466, 7.526], [-8.454, 4.466, 7.526], [-16.525, 4.466, 7.526], [-4.447, 1.719, 8.154], [-12.518, 1.719, 8.154], [-20.59, 1.719, 8.154], [-7.659, 1.718, 8.153], [-15.73, 1.718, 8.153], [-23.802, 1.718, 8.153], [-2.019, 2.933, 8.971], [-10.09, 2.933, 8.971], [-18.162, 2.933, 8.971], [-6.054, 5.099, 9.076], [-14.125, 5.099, 9.076], [-22.196, 5.099, 9.076], [-24.192, 5.636, 9.234], [-8.049, 5.636, 9.234], [-16.12, 5.636, 9.234], [-4.059, 5.636, 9.233], [-12.13, 5.636, 9.233], [-20.202, 5.636, 9.233], [-2.018, 0.529, 9.326], [-10.09, 0.529, 9.326], [-18.161, 0.529, 9.326], [-6.054, 2.774, 9.602], [-14.125, 2.774, 9.602], [-22.197, 2.774, 9.602], [-3.618, 3.99, 10.446], [-11.69, 3.99, 10.446], [-19.761, 3.99, 10.446], [-0.418, 3.99, 10.446], [-8.489, 3.99, 10.446], [-16.56, 3.99, 10.446], [-4.432, 1.153, 10.998], [-12.508, 1.154, 10.991], [-20.563, 1.14, 11.014], [-7.689, 1.139, 11.016], [-15.746, 1.154, 10.994], [-23.817, 1.155, 10.996], [-2.021, 5.619, 11.822], [-10.069, 5.613, 11.814], [-18.182, 5.615, 11.816], [-6.063, 3.371, 12.017], [-14.128, 3.362, 12.069], [-22.192, 3.37, 12.022], [-0.018, 2.824, 12.194], [-8.074, 2.818, 12.196], [-16.177, 2.82, 12.171], [-4.026, 2.824, 12.195], [-12.079, 2.819, 12.172], [-20.182, 2.817, 12.194], [-2.022, 2.283, 12.405], [-10.089, 2.272, 12.382], [-18.168, 2.273, 12.384], [-6.029, 0.084, 12.446], [-14.127, 0.085, 12.411], [-22.23, 0.085, 12.445], [-3.662, 4.597, 13.246], [-11.683, 4.551, 13.301], [-19.748, 4.556, 13.311], [-0.379, 4.591, 13.252], [-8.507, 4.558, 13.308], [-16.576, 4.553, 13.304], [-4.485, 1.679, 13.937], [-12.498, 1.676, 13.92], [-20.567, 1.702, 13.973], [-7.687, 1.705, 13.975], [-15.765, 1.68, 13.924], [-23.774, 1.674, 13.934], [-2.021, 2.801, 14.883], [-10.094, 2.822, 14.838], [-18.169, 2.827, 14.836], [-6.074, 5.184, 14.873], [-14.13, 5.227, 14.817], [-22.186, 5.191, 14.87], [-0.083, 5.525, 15.007], [-8.15, 5.567, 14.998], [-16.231, 5.572, 14.987], [-3.96, 5.527, 15.002], [-12.029, 5.564, 14.986], [-20.111, 5.569, 14.996], [-2.022, 0.493, 15.197], [-10.099, 0.53, 15.257], [-18.161, 0.534, 15.26], [-6.02, 2.893, 15.385], [-14.132, 2.917, 15.211], [-22.244, 2.89, 15.373], [-3.871, 3.757, 15.938], [-11.976, 3.79, 16.009], [-19.967, 3.802, 16.048], [-0.164, 3.754, 15.944], [-8.312, 3.807, 16.049], [-16.298, 3.796, 16.01], [-10.749, 6.746, 18.46], [-8.863, 3.946, 18.374], [-14.263, 6.721, 18.348], [-12.392, 3.926, 18.41], [-17.772, 6.729, 18.476], [-16.069, 3.915, 18.393], [-21.231, 6.752, 18.411], [-19.603, 3.925, 18.387], [-24.571, 6.868, 18.249], [-22.998, 3.996, 19.012], [-28.145, 6.852, 18.244], [-26.376, 4.027, 18.791], [-31.507, 6.774, 18.406], [-29.744, 3.99, 19.038], [-10.871, 3.94, 21.885], [-9.095, 6.754, 21.281], [-14.308, 3.956, 21.927], [-12.595, 6.775, 21.218], [-17.757, 3.953, 21.882], [-16.006, 6.778, 21.254], [-21.216, 3.956, 21.91], [-19.526, 6.776, 21.287], [-24.724, 3.972, 21.9], [-22.984, 6.794, 21.273], [-28.12, 3.959, 21.919], [-26.426, 6.806, 21.066], [-31.627, 3.931, 21.906], [-29.862, 6.775, 21.263], [-10.883, 6.147, 24.847], [-9.154, 3.315, 24.847], [-14.342, 6.147, 24.847], [-12.613, 3.315, 24.847], [-17.802, 6.147, 24.847], [-16.072, 3.315, 24.847], [-21.261, 6.147, 24.847], [-19.531, 3.315, 24.847], [-24.72, 6.147, 24.847], [-22.99, 3.315, 24.847], [-28.179, 6.147, 24.847], [-26.45, 3.315, 24.847], [-31.638, 6.147, 24.847], [-29.909, 3.315, 24.847], [-10.883, 8.035, 27.707], [-9.154, 5.203, 27.707], [-14.342, 8.035, 27.707], [-12.613, 5.203, 27.707], [-17.802, 8.035, 27.707], [-16.072, 5.203, 27.707], [-21.261, 8.035, 27.707], [-19.531, 5.203, 27.707], [-24.72, 8.035, 27.707], [-22.99, 5.203, 27.707], [-28.179, 8.035, 27.707], [-26.45, 5.203, 27.707], [-31.638, 8.035, 27.707], [-29.909, 5.203, 27.707]]}, "structure_relaxed_by_DFT": {"cell_angstrom": [[0.0, 5.665, 0.0], [-24.214, 0.0, 0.0], [0.0, 0.0, 33.207]], "elements": ["O", "O", "O", "O", "O", "O", "La", "La", "La", "O", "O", "O", "Sc", "Sc", "Sc", "Sc", "Sc", "Sc", "O", "O", "O", "La", "La", "La", "O", "O", "O", "O", "O", "O", "O", "O", "O", "O", "O", "O", "La", "La", "La", "O", "O", "O", "Sc", "Sc", "Sc", "Sc", "Sc", "Sc", "O", "O", "O", "La", "La", "La", "O", "O", "O", "O", "O", "O", "O", "O", "O", "O", "O", "O", "La", "La", "La", "O", "O", "O", "Sc", "Sc", "Sc", "Sc", "Sc", "Sc", "O", "O", "O", "La", "La", "La", "O", "O", "O", "O", "O", "O", "O", "O", "O", "O", "O", "O", "La", "La", "La", "O", "O", "O", "Sc", "Sc", "Sc", "Sc", "Sc", "Sc", "O", "O", "O", "La", "La", "La", "O", "O", "O", "O", "O", "O", "Pb", "Pb", "Pb", "Pb", "Pb", "Pb", "Pb", "Pb", "Pb", "Pb", "Pb", "Pb", "Pb", "Pb", "Pb", "Pb", "Pb", "Pb", "Pb", "Pb", "Pb", "Pb", "Pb", "Pb", "Pb", "Pb", "Pb", "Pb", "Pb", "Pb", "Pb", "Pb", "Pb", "Pb", "Pb", "Pb", "Pb", "Pb", "Pb", "Pb", "Pb", "Pb", "Pb", "Pb", "Pb", "Pb", "Pb", "Pb", "Pb", "Pb", "Pb", "Pb", "Pb", "Pb", "Pb", "Pb"], "positions_angstrom": [[-4.155, 0.891, 5.501], [-12.227, 0.891, 5.501], [-20.298, 0.891, 5.501], [-7.952, 0.891, 5.5], [-16.024, 0.891, 5.5], [-24.095, 0.891, 5.5], [-2.018, 0.109, 6.211], [-10.09, 0.109, 6.211], [-18.161, 0.109, 6.211], [-6.054, 3.338, 6.114], [-14.126, 3.338, 6.114], [-22.197, 3.338, 6.114], [-24.113, 2.668, 6.434], [-7.97, 2.668, 6.434], [-16.042, 2.668, 6.434], [-4.138, 2.668, 6.433], [-12.209, 2.668, 6.433], [-20.281, 2.668, 6.433], [-2.018, 2.457, 6.499], [-10.09, 2.457, 6.499], [-18.161, 2.457, 6.499], [-6.055, 5.635, 6.536], [-14.126, 5.635, 6.536], [-22.197, 5.635, 6.536], [-3.653, 4.466, 7.526], [-11.725, 4.466, 7.526], [-19.796, 4.466, 7.526], [-0.382, 4.466, 7.526], [-8.454, 4.466, 7.526], [-16.525, 4.466, 7.526], [-4.447, 1.719, 8.154], [-12.518, 1.719, 8.154], [-20.59, 1.719, 8.154], [-7.659, 1.718, 8.153], [-15.73, 1.718, 8.153], [-23.802, 1.718, 8.153], [-2.019, 2.933, 8.971], [-10.09, 2.933, 8.971], [-18.162, 2.933, 8.971], [-6.054, 5.099, 9.076], [-14.125, 5.099, 9.076], [-22.196, 5.099, 9.076], [-24.192, 5.636, 9.234], [-8.049, 5.636, 9.234], [-16.12, 5.636, 9.234], [-4.059, 5.636, 9.233], [-12.13, 5.636, 9.233], [-20.202, 5.636, 9.233], [-2.018, 0.529, 9.326], [-10.09, 0.529, 9.326], [-18.161, 0.529, 9.326], [-6.054, 2.774, 9.602], [-14.125, 2.774, 9.602], [-22.197, 2.774, 9.602], [-3.618, 3.99, 10.446], [-11.69, 3.99, 10.446], [-19.761, 3.99, 10.446], [-0.418, 3.99, 10.446], [-8.489, 3.99, 10.446], [-16.56, 3.99, 10.446], [-4.438, 1.156, 10.982], [-12.507, 1.154, 10.982], [-20.558, 1.141, 10.999], [-7.696, 1.141, 11.001], [-15.748, 1.153, 10.982], [-23.815, 1.158, 10.979], [-2.023, 5.619, 11.85], [-10.069, 5.617, 11.834], [-18.182, 5.618, 11.832], [-6.065, 3.362, 12.023], [-14.128, 3.352, 12.067], [-22.189, 3.361, 12.026], [-0.018, 2.82, 12.185], [-8.074, 2.817, 12.193], [-16.174, 2.819, 12.168], [-4.026, 2.821, 12.188], [-12.08, 2.818, 12.169], [-20.179, 2.817, 12.189], [-2.021, 2.3, 12.361], [-10.091, 2.288, 12.344], [-18.164, 2.289, 12.339], [-6.034, 0.08, 12.441], [-14.127, 0.077, 12.409], [-22.223, 0.08, 12.435], [-3.682, 4.58, 13.237], [-11.711, 4.547, 13.289], [-19.762, 4.547, 13.301], [-0.361, 4.578, 13.236], [-8.49, 4.549, 13.299], [-16.549, 4.548, 13.29], [-4.478, 1.676, 13.914], [-12.485, 1.685, 13.914], [-20.546, 1.704, 13.95], [-7.706, 1.706, 13.957], [-15.78, 1.686, 13.914], [-23.783, 1.673, 13.908], [-2.022, 2.822, 14.863], [-10.09, 2.831, 14.822], [-18.173, 2.835, 14.816], [-6.079, 5.214, 14.851], [-14.132, 5.262, 14.808], [-22.179, 5.222, 14.844], [-0.079, 5.543, 14.988], [-8.148, 5.578, 14.995], [-16.228, 5.583, 14.977], [-3.965, 5.544, 14.993], [-12.032, 5.579, 14.977], [-20.112, 5.58, 14.99], [-2.021, 0.484, 15.082], [-10.102, 0.529, 15.17], [-18.159, 0.533, 15.18], [-6.015, 2.916, 15.332], [-14.132, 2.94, 15.171], [-22.244, 2.919, 15.314], [-3.877, 3.776, 15.915], [-11.981, 3.81, 16.001], [-19.956, 3.828, 16.04], [-0.156, 3.774, 15.913], [-8.324, 3.831, 16.046], [-16.297, 3.811, 15.999], [-10.718, 6.741, 18.409], [-8.839, 3.918, 18.361], [-14.249, 6.708, 18.295], [-12.366, 3.906, 18.364], [-17.797, 6.72, 18.413], [-16.077, 3.89, 18.363], [-21.296, 6.73, 18.32], [-19.608, 3.896, 18.376], [-24.655, 6.843, 18.199], [-22.998, 3.976, 18.982], [-28.069, 6.85, 18.196], [-26.369, 4.023, 18.832], [-31.44, 6.753, 18.275], [-29.727, 3.982, 19.008], [-10.83, 4.07, 21.863], [-9.055, 6.902, 21.212], [-14.283, 4.076, 21.93], [-12.56, 6.917, 21.147], [-17.742, 4.074, 21.862], [-15.995, 6.921, 21.154], [-21.23, 4.044, 21.9], [-19.498, 6.907, 21.225], [-24.7, 4.045, 21.899], [-22.943, 6.88, 21.14], [-28.115, 4.051, 21.914], [-26.394, 6.887, 21.071], [-31.574, 4.047, 21.907], [-29.844, 6.884, 21.098], [-10.853, 6.067, 24.715], [-9.124, 3.235, 24.715], [-14.312, 6.067, 24.715], [-12.583, 3.235, 24.715], [-17.772, 6.067, 24.715], [-16.042, 3.235, 24.715], [-21.231, 6.067, 24.715], [-19.501, 3.235, 24.715], [-24.69, 6.067, 24.715], [-22.96, 3.235, 24.715], [-28.149, 6.067, 24.715], [-26.42, 3.235, 24.715], [-31.608, 6.067, 24.715], [-29.879, 3.235, 24.715], [-10.853, 7.956, 27.575], [-9.124, 5.123, 27.575], [-14.312, 7.956, 27.575], [-12.583, 5.123, 27.575], [-17.772, 7.956, 27.575], [-16.042, 5.123, 27.575], [-21.231, 7.956, 27.575], [-19.501, 5.123, 27.575], [-24.69, 7.956, 27.575], [-22.96, 5.123, 27.575], [-28.149, 7.956, 27.575], [-26.42, 5.123, 27.575], [-31.608, 7.956, 27.575], [-29.879, 5.123, 27.575]]}, "run_times": ["search of a film's placings with PET-MAD (176 atoms): 147 s on 16 vCPUs (AMD EPYC).", "r²SCAN+rVV10 relaxation of a slab, 5 runs (56 to 176 atoms): 56 to 1,270 s each on 16 vCPUs (AMD EPYC, Intel Xeon).", "r²SCAN+rVV10 levels of a slab (176 atoms): 174 s on 16 vCPUs (AMD EPYC)."]}